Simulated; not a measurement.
{"formula": "LiGaTe2", "space_group": "I-42d", "property": "the gap and the moments in a hybrid functional", "method": {"name": "a hybrid functional, starting from the crystal as relaxed in r²SCAN+rVV10", "program": "dft", "settings": {"hybrid": "B3LYP"}, "run_in": "B3LYP", "as_run": ["The DFT code calculated the crystal as relaxed in r²SCAN+rVV10, with no atom moved, in B3LYP, which has 20% exact exchange at every range, with parameters fitted to molecules."], "in_general": "Bands and any moments are made self-consistent in the hybrid from the ground state's magnetic order, with atoms held and without spin–orbit coupling. The less a crystal screens, the more exact exchange it needs. In our tests against 125 nonmagnetic solids' measured gaps, HSE06 was mostly nearer where PBE0 gave under 5 eV, which averaged 0.5 too wide. PBE0 was nearer above. Beyond 6.5 eV both fell short. The DFT code gives the levels and the moments, and our own scripts find the band edges among them.", "caveats": ["Spin–orbit coupling, which is left out, may narrow this gap. In our tests on 257 tellurides, pooled over methods from PBE and r²SCAN to hybrids and G₀W₀, it took 0.2 eV off the gap in the median, and up to 0.6."]}, "notes": ["The DFT code calculated the crystal as relaxed in r²SCAN+rVV10, with no atom moved, in B3LYP, which has 20% exact exchange at every range, with parameters fitted to molecules."], "structure": {"cell": {"a": 6.335, "c": 11.754}, "sites": [["Li", "4a", 0, 0, 0], ["Ga", "4b", 0, 0, 0.5], ["Te", "8d", 0.2654, 0.25, 0.125]], "relaxed_in": "r²SCAN+rVV10", "starting_structure": "a calculated one from the Materials Project"}, "values": {"band_gap_by_B3LYP_in_eV": 2.88}, "notes_on_the_results": {"notes": ["Band gap (B3LYP): 2.88 eV, indirect, from Γ to the zone-boundary point k = (0, 0, 1). The least direct gap is 2.91 eV, at Γ. Spin–orbit coupling, which is left out, may narrow this gap. In our tests on 257 tellurides, pooled over methods from PBE and r²SCAN to hybrids and G₀W₀, it took 0.2 eV off the gap in the median, and up to 0.6. r²SCAN+rVV10's own gap is 2.02 eV, and its least direct gap is 2.23 eV. Here k is in the reciprocal axes of the conventional cell."]}, "run_times": {"this_calculation": ["B3LYP single point with band energies (8 atoms, 75 k-points, bands at 4 k-points): 39 s on 16 vCPUs (AMD EPYC)."]}}